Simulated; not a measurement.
{"formula": "V6O13", "space_group": "C2/m", "property": "relaxed structure and ground state", "method": {"name": "MS2", "program": "VASP 6.6.1", "in_general": "The crystal is relaxed with density functional theory in VASP, a plane-wave PAW code, using MS2, a meta-GGA functional, with spin. DFT starts from a learned potential's guess (PET-MAD or PET-OMat) where that lies near the starting structure, and from the starting structure too where the guess goes far. A few collinear magnetic orders are tried wherever a moment survives, and the relaxation keeps the starting symmetry unless such an order lowers it. All this is at 0 K, for perfectly ordered crystals, without zero-point energy, spin–orbit coupling, a Hubbard U or long-range dispersion forces. VASP gives the energies, forces and stresses, and our own optimiser moves the atoms and the cell, with the stress corrected for the finite cutoff. In our tests, runs on one structure settled in states up to 0.17 eV per atom apart, and volumes were up to 8% too small.", "caveats": ["The ground state's runs didn't search the filling of the open d or f shell, so a state of lower energy, perhaps with a gap, may have been missed.", "In our tests on magnetic metals, MS2's runs in VASP on one structure settled in states up to 0.17 eV per atom apart."]}, "caution": "Some of these results are doubtful; see the notes after them.", "values": {"volume_Å3_per_atom": 11.41, "density_g_per_cm3": 3.94, "formation_energy_eV_per_atom": -2.467, "band_gap_eV": 0.0, "magnetic_order": "ferromagnetic", "net_spin_moment_μB_per_formula_unit": 4.0, "largest_atomic_spin_moment_μB": 0.75}, "structure": {"cell": {"a": 11.888, "b": 3.668, "c": 10.117, "beta": 100.76}, "sites": [["V", "4i", 0.0872, 0, 0.6372], ["V", "4i", 0.1478, 0, 0.0011], ["V", "4i", 0.2125, 0, 0.3644], ["O", "2a", 0, 0, 0], ["O", "4i", 0.0615, 0, 0.4078], ["O", "4i", 0.1137, 0, 0.8029], ["O", "4i", 0.1775, 0, 0.1987], ["O", "4i", 0.249, 0, 0.591], ["O", "4i", 0.3196, 0, 0.9993], ["O", "4i", 0.3806, 0, 0.3865]], "relaxed_in": "MS2", "starting_structure": "a measured one from the Crystallography Open Database", "before_relaxation": {"space_group": "C2/m", "cell": {"a": 11.922, "b": 3.68, "c": 10.138, "beta": 100.87}, "sites": [["V", "4i", 0.0874, 0, 0.6369], ["V", "4i", 0.1482, 0, 0.0004], ["V", "4i", 0.2132, 0, 0.3651], ["O", "2a", 0, 0, 0], ["O", "4i", 0.0626, 0, 0.4086], ["O", "4i", 0.114, 0, 0.8031], ["O", "4i", 0.1782, 0, 0.2006], ["O", "4i", 0.251, 0, 0.5923], ["O", "4i", 0.3212, 0, 0.9948], ["O", "4i", 0.3819, 0, 0.3878]]}}, "measured": ["Measured at an unlisted temperature: a = 11.922 Å, b = 3.680 Å, c = 10.138 Å and β = 100.87° (Dernier, Materials Research Bulletin 9, 955, 1974; COD 1542187). The relaxed volume is 0.8% smaller. In the measured cell, the relaxed fractional coordinates put every atom within 0.06 Å of its measured place."], "notes_on_the_results": {"notes": ["Relaxed V₆O₁₃: space group C2/m, 19 atoms in the primitive cell, 11.41 Å³ per atom, 3.94 g/cm³", "Neighbours: V1 and V2 have 6 O at 1.65 to 2.28 Å [VO₆ octahedron, uneven bonds, angles 74 to 105°]. V3 has 6 O (1 at 1.65, 4 at 1.92 to 1.97 and 1 at 2.25 Å) [VO₆ octahedron, uneven bonds, angles 77 to 104°]. O1 has 2 V at 1.75 Å (180° apart). O2 has 3 V (1 at 1.74, 1 at 1.93 and 1 at 2.28 Å, the nearest two 152° apart). O3 and O4 have 2 V (1 at 1.65 and 1 at 1.96 to 1.97 Å) (176 to 179° apart). O5 has 4 V (2 at 1.92, 1 at 2.06 and 1 at 2.25 Å). O6 and O7 have 3 V at 1.87 to 2.05 Å. The shortest V–V distance is 3.01 Å.", "Formation energy: −2.467 eV per atom, from bcc V (space group Im-3m) and O₂ molecules.", "Magnetism: undecided, since the lowest states are too close to rank with confidence. One has opposed spins and no net moment, and the results here are for another, which is ferromagnetic, with a net moment of 4.00 μB per formula unit (μ₀M = 0.215 T). The pairs that O bridges at over 140° are V–O–V at 3.51 to 3.67 Å (145 to 180°). The moments within atomic spheres, whose radii are about 0.4 of each atom's shortest bond and so grow with it, are V1 0.25, V2 0.75, V3 0.63, O1 −0.14, O2 −0.07, O3 −0.04, O4 −0.07, O6 −0.08 μB.", "No state is clearly lower than this one, of those found from 39 collinear starts. On the structure relaxed from parallel spins, rougher runs with fewer k-points give the states these energies in meV per magnetic atom, by the share of pairs that are opposed: parallel, 0; none of V1–V3 at 3.01 Å, all of V1–V1 at 3.14 Å, all of V3–V3 at 3.28 Å and none of V2–V3 at 3.61 Å, +1.3; all of V1–V3 at 3.01 Å, none of V1–V1 at 3.14 Å, all of V3–V3 at 3.28 Å and none of V2–V3 at 3.61 Å, +12.4. With the full k-points, and relaxed only where that promised a gain, the best other state lies 0.4 meV per magnetic atom higher. The list leaves out further states, from +12.6 up. The atoms that count as magnetic here are 2/3 of the V.", "Band gap (MS2): none, so it is a metal. Its electrons could fill whole bands, but these overlap the next by at least 0.71 eV. The density of states at the Fermi level, averaged over about 0.1 eV, is 0.12 per eV per atom. Its spin polarisation is 100%, in favour of the majority spin. It is a half-metal: the minority spin has a gap of 2.47 eV, with the Fermi level 1.86 eV above the gap's lower edge."]}, "run_times": {"this_calculation": ["VASP, MS2 single point, 2 runs (19 atoms, light settings): 8.2 min (24 k-points, spin-polarised) and 10 min (80 k-points) on 4 vCPUs (AMD EPYC).", "VASP, MS2 single point, 44 runs (spin-polarised): from 6.7 min (19 atoms, 80 k-points, light settings) to 2.0 h (76 atoms, 24 k-points, light settings) on 16 vCPUs, summing to 21 h.", "VASP, MS2 single point (38 atoms, 144 k-points, spin-polarised): 1.9 h on 32 vCPUs (AMD EPYC).", "The learned potential PET-OMat, finite-difference Hessian to precondition DFT's relaxation, 5 runs: from 9 s to 14 s (both of those: 19 atoms) on 4 vCPUs, summing to 55 s.", "VASP, MS2 relaxation, 5 runs (spin-polarised): from 38 min (19 atoms, 108 k-points, 6 steps) to 5.9 h (38 atoms, 30 k-points, 9 steps) on 32 vCPUs (AMD EPYC), summing to 11 h.", "VASP, MS2 single point with band energies (19 atoms, 288 k-points, bands at 246 k-points, spin-polarised): 60 min on 32 vCPUs (AMD EPYC).", "Together these used 768 vCPU-hours."]}}